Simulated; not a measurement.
{"subject": "Diffusion of one Ag adatom on W(110) under 3% of biaxial compression", "series": ["Adatoms on W(110) under 3% of biaxial compression, in which the adatom changes", "Ag adatoms on W(110), under strain, in which the biaxial strain changes"], "substrate": "The cell has W₆₄ and one adatom, in 10.62 × 10.62 Å at 109°, and is 22.2 Å high. It was cut from the bcc crystal (a = 3.162 Å in r²SCAN+rVV10), with close-packed rows along x, and its lowest 32 atoms are held. The clean slab was relaxed in each semilocal method, also from one random shake, which found nothing lower by over 0.02 eV. No other reconstruction was tried, whatever the real face does.", "method": {"r²SCAN+rVV10": "Plane-wave PAW in the DFT code, with a cutoff of 450 eV (the middle of a smooth one), 3 × 3 k-points centred on Γ, Gaussian smearing of 0.15 eV extrapolated to zero, and a dipole correction. Sites and saddles were run without spin, unless a test of each found a lower magnetic state. Each site and saddle is converged to 0.03 eV/Å on DFT's own forces, and each saddle's DFT curvature along its path is negative or nearly zero, unless a doubt says otherwise. Forces had an SCF tolerance of 1e-6 eV an atom, which is looser than the default. Each energy had the default, and the program's search for lower electronic states.", "PBEsol": "Converged in the same way at its own lattice constant (-0.2%), with a cutoff of 420 eV. Its points began at r²SCAN+rVV10's, and it had no search of its own for other sites or paths.", "RPBE": "Converged in the same way at its own lattice constant (+1.1%), with a cutoff of 420 eV. Its points began at r²SCAN+rVV10's, and it had no search of its own for other sites or paths.", "search": "The learned potential PET-MAD-S v1.6.0 and then PET-OMat-S v1.0.0, corrected to this case's 10 r²SCAN+rVV10 points, proposed the structures. From 6 unlike places it found 1 site and traced 2 paths between sites, and 4 exchanges with one surface atom, of which DFT followed the lowest if it came within about 0.6 eV of the hops. Every energy here is DFT's, but which sites a saddle joins, and the stability of each point in other directions, rest on that corrected potential. An exchange that DFT didn't follow can still end far below the adatom's lowest site.", "left_out": "The energies have no zero-point or thermal part, and no spin–orbit coupling. The cell is neutral, and the surface has no defects but those named."}, "known_errors": ["No measurement on a strained, capped, alloyed or partly covered metal was compared. Against 87 measured barriers on flat faces, mostly of metals, r²SCAN+rVV10's median error is 26% (0.08 eV), more often too high than too low, which misses our mark of 20%. Between cases that share an adatom or a substrate and differ by over 0.1 eV, it has the right order in 169 of 186 pairs, with a mean error of 47% of the mean difference. The measurements have errors too, and those of different laboratories sometimes differ severalfold. On the 67 that all three have, the median errors are 25% in r²SCAN+rVV10, 26% in PBEsol and 19% in RPBE.", "Against 26 measured adsorption energies of metal atoms, nearly all on metals, r²SCAN+rVV10's median error is 26% (0.53 eV; always guessing the measured median gives 15%), and it binds too strongly in 21. That misses our mark of 10%.", "A harder search from other starts, begun on another potential, was made for 24 random cases of this sort. It changed none of 31 barriers by over 0.03 eV, and 2 more had a value in only one of the searches. Rearranged structures are only met by chance, and it met one over 0.1 eV below the usual search's lowest in 1 of those cases. In one its lowest site was 1.6 eV (20%) higher.", "In 15 random cases on flat metals, two more layers with a finer k-mesh and more vacuum changed barriers by a mean of 0.01 eV (2% of their mean size) and at most 0.03 eV, and adsorption energies by a mean of 0.04 eV (1% or less of their mean size) and at most 0.14 eV. In 1 case the larger cell gave no barrier. In one more the two cells' lowest sites were unlike structures, 2.8 eV apart.", "In 11 random cases on flat metals, a wider cell changed barriers by a mean of 0.01 eV (3% of their mean size) and at most 0.07 eV, and adsorption energies by a mean of 0.04 eV (1% of their mean size) and at most 0.11 eV. In one more the two cells' lowest sites were unlike structures, 1.1 eV apart."], "meanings": "An adsorption energy is from the clean slab and the free atom, and is negative where the atom binds. A barrier for hopping is the highest saddle on the lowest route that was found from the adatom's lowest site to a copy of it, less that site's energy. A structure counts as rearranged, and not as a site, if an atom of the slab has left its place, or if the adatom lies over 2 Å below where it would touch the slab from above (by covalent radii).", "energies_eV": {"barrier for hopping, in the easiest direction": {"r²SCAN+rVV10": 0.204, "PBEsol": 0.207, "RPBE": 0.154}, "adsorption energy": {"r²SCAN+rVV10": -3.117, "PBEsol": -3.066, "RPBE": -2.287}}, "agreement_between_methods": ["The barrier for hopping spans 0.053 eV among these 3 methods, or 28% of their mean size.", "The adsorption energy spans 0.830 eV among these 3 methods, or 29% of their mean size.", "They agree on the sign of each energy that more than one of them gives."], "rates_per_second": {"about": "At 25, 100, 250 and 400 °C, for crossing one copy of that saddle from the site that its barrier counts from, by transition-state theory with no tunnelling or recrossing. Every method takes r²SCAN+rVV10's prefactors, which treat the adatom alone, on a held slab, as a quantum harmonic oscillator. The prefactors haven't been checked against measurements, and an error of 0.1 eV in a barrier changes a rate 49-fold at 25 °C and 5.6-fold at 400 °C.", "hopping, in the easiest direction": {"prefactor": "6.6e11, 6.6e11, 6.6e11, 6.6e11 (from vibrations of 0.6, 2.2 and 4.1 THz at the site, and 2.0 and 4.2 THz across the saddle)", "note": "The barrier is under 3 kT from 400 °C in RPBE. The motion is then no longer by separate hops, and the rate is only a scale.", "r²SCAN+rVV10": "2.3e8, 1.2e9, 7.1e9, 1.9e10", "PBEsol": "2.1e8, 1.0e9, 6.6e9, 1.8e10", "RPBE": "1.6e9, 5.5e9, 2.2e10, 4.6e10", "fastest_over_slowest": "7.9, 5.2, 3.2, 2.5"}}, "routes_in_r²SCAN+rVV10": {"barrier for hopping, in the easiest direction": "Routes of this height span the whole plane. On the corrected potential one of them has 1 move, of 2.7 Å, and advances by (2.7, 0.0) Å."}, "sites_and_saddles_in_r²SCAN+rVV10": {"lowest site": {"place": "a long bridge (the lattice's own site)", "nearest_neighbours_A": "2 W at 2.73, 1 W at 3.08, 1 W at 3.09", "height_over_the_clean_slab's_outermost_atom_A": 2.24, "most_displaced_atom_of_the_slab": "W, by 0.04 Å", "adatom's_Bader_charge_e": -0.15, "adatom's_Hirshfeld_moment_muB": 0.0, "change_in_the_work_function_eV": -0.54, "atoms_around_the_adatom_A": "Ag 0.00 0.00 0.00; W -0.90 -1.27 -2.24; W 0.90 1.28 -2.24; W 1.77 -1.25 -2.20; W -1.77 1.25 -2.20; W 0.00 -3.76 -2.23; W 3.54 1.25 -2.23; W -3.55 -1.25 -2.23; W -0.01 3.76 -2.23"}, "saddle of the hop": {"energy_over_the_lowest_site_eV": 0.204, "place": "a short bridge", "nearest_neighbours_A": "2 W at 2.70", "height_over_the_clean_slab's_outermost_atom_A": 2.34, "most_displaced_atom_of_the_slab": "W, by 0.03 Å", "adatom's_Bader_charge_e": -0.11, "adatom's_Hirshfeld_moment_muB": 0.0, "change_in_the_work_function_eV": -0.58, "adatom's_rough_share_of_the_motion_along_the_path": 0.99, "atoms_around_the_adatom_A": "Ag 0.00 0.00 0.00; W -0.46 1.27 -2.34; W 0.46 -1.27 -2.34; W -2.21 -1.24 -2.32; W 2.21 1.24 -2.32; W -3.11 1.26 -2.33; W 3.11 -1.26 -2.33"}}, "clean_surface": {"work_function_eV": {"r²SCAN+rVV10": 5.13, "PBEsol": 5.03, "RPBE": 4.82}, "top_layer's_d_band_centre_from_the_Fermi_level_eV": {"r²SCAN+rVV10": {"W": -0.04}}}, "free_atom": {"moment_muB": {"r²SCAN+rVV10": 1.0, "PBEsol": 1.0, "RPBE": 1.0}}, "run_times": ["r²SCAN+rVV10 relaxation of a bulk metal in the DFT code (1 atoms): 9 s on 8 vCPUs (AMD EPYC).", "r²SCAN+rVV10 relaxation of a clean slab (64 atoms): 330 s on 16 vCPUs (AMD EPYC).", "search for sites and paths on the learned potential PET-MAD-S v1.6.0 (65 atoms): 169 s on 8 vCPUs (AMD EPYC).", "r²SCAN+rVV10 single points that steer the search in the DFT code, 2 runs (65 atoms): 11 to 16 s each on one H100.", "search for sites and paths on the learned potential PET-OMat-S v1.0.0, corrected to the DFT points so far, 2 runs (65 atoms): 102 to 164 s each on 8 vCPUs (Intel Xeon).", "r²SCAN+rVV10 points that settle a minimum, and its search for lower states, in the DFT code (65 atoms): 39 s on one H100.", "r²SCAN+rVV10 points that settle a saddle, and its search for lower states, in the DFT code (65 atoms): 37 s on one H100.", "r²SCAN+rVV10 single point of a clean slab, with the search for lower states, in the DFT code (64 atoms): 688 s on 16 vCPUs (AMD EPYC).", "r²SCAN+rVV10 states of a free atom in the DFT code (1 atoms): 28 s on 8 vCPUs (AMD EPYC).", "r²SCAN+rVV10 single points for the adatom's vibrations in the DFT code, 2 runs (65 atoms): 19 s each on one H100.", "PBEsol relaxation of a bulk metal in the DFT code (1 atoms): 8 s on 8 vCPUs (AMD EPYC).", "PBEsol relaxation of a clean slab, 2 runs (64 atoms): 25 to 230 s each on 16 vCPUs (AMD EPYC, Intel Xeon 6975P-C).", "PBEsol single point of a clean slab, with the search for lower states, in the DFT code (64 atoms): 453 s on 16 vCPUs (Intel Xeon).", "PBEsol states of a free atom in the DFT code (1 atoms): 9 s on 8 vCPUs (AMD EPYC).", "PBEsol points that settle a minimum, and its search for lower states, in the DFT code (65 atoms): 26 s on one H100.", "PBEsol points that settle a saddle, and its search for lower states, in the DFT code (65 atoms): 25 s on one H100.", "RPBE relaxation of a bulk metal in the DFT code (1 atoms): 7 s on 8 vCPUs (AMD EPYC).", "RPBE relaxation of a clean slab, 2 runs (64 atoms): 37 to 636 s each on 16 vCPUs (Intel Xeon, Intel Xeon Platinum 8375C).", "RPBE single point of a clean slab, with the search for lower states, in the DFT code (64 atoms): 576 s on 16 vCPUs (Intel Xeon).", "RPBE states of a free atom in the DFT code (1 atoms): 10 s on 8 vCPUs (AMD EPYC).", "RPBE points that settle a minimum, and its search for lower states, in the DFT code (65 atoms): 28 s on one H100.", "RPBE points that settle a saddle, and its search for lower states, in the DFT code (65 atoms): 31 s on one H100."]}